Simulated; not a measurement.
{"step": "RhCl(CO)2* → RhCl(CO)* + CO*", "covered_by": "NH*, 4 in the cell, or 4.0 a nm²", "face": "Rh(111)", "about": "Part of a network of reactions for the thermal atomic layer deposition of Rh on itself. The slab was cut from the crystal at rev-vdW-DF2's lattice (a = 3.811 Å), and is 6.6 Å thick, with its lowest 50% of atoms held. In rev-vdW-DF2's tests of this slab with Cl, CO and an adatom, a finer k-mesh than the energies' moved an energy of adsorption by up to 0.01 eV (0.6%), a wider cell (where the site was the same) by 0.04 eV (2.1%), and more held layers by 0.06 eV (3.0%), where the percentages are of those energies' mean size. The clean slab has no moment in rev-vdW-DF2, but r²SCAN+rVV10 has a magnetic state that is 3 meV an atom lower, which isn't used.", "method": "Plane-wave PAW DFT in our DFT code. rev-vdW-DF2 made the structures and vibrations, from starts that learned potentials proposed, and r²SCAN+rVV10, optB88-vdW and RPBE are single points on those structures. optB88-vdW is close kin to rev-vdW-DF2, so their agreement shows little. RPBE has no dispersion, so it binds large fragments too weakly, to the slab and to each other. A star marks what is adsorbed. Energies are electronic, with no zero-point energy unless they say so. PET-MAD ran with D3 dispersion. The slab is Rh64, with its lowest 32 atoms held, in a cell of 1.01 nm² by 22.5 Å, with a dipole correction. Its k-mesh is 2×2 shifted for structures and 3×3 shifted for energies, which are extrapolated from a Gaussian smearing of 0.2 eV. Each energy had a search for lower electronic states. rev-vdW-DF2's also tested for a magnet, and the other methods have spin only where it found one. In a bond or a structure the slab's atoms are marked (s) and the layer's (l), and z is from the slab's highest atom under the layer alone. Atoms count as bonded within 1.22 times the sum of their covalent radii plus 0.1 Å, and hollows of different stacking aren't told apart. Wavenumbers are with the slab held still, so by the reduced mass the stretch of a bond to one of its atoms is too low, by up to about half where that atom is much the lighter. The layer is held still too, so the stretch of a heavy atom's bond to one of its light atoms can be several times too low. The layer's copies are spectators, and whatever the equation names is added to them. Every structure has that same count, which stay whole on the slab but are arranged anew, and its energy is taken against the layer alone, as its own search arranged it, which needn't be the lowest way. What is added can squeeze the spectators into the rest of a small cell, which can cost more than on a wide face at this coverage. Only a metal atom that is added, bare or in a complex, may bond to spectators, and not if one of its ligands is their like. Any other bond to one counts as another species, and so as another step. Whether such a layer would form, or last at a process's temperature, isn't tested here. Each reactant and product is at its lowest found, in a cell of its own with the whole layer. But RhCl(CO)2* was sought by landing the free molecule, so a lower form may lie behind a barrier. A path may pass through such a form, and the values still count from the given one.", "the_layer_alone_in_rev-vdW-DF2": {"copies_by_their_bonds": {"N to 3 Rh": 4}}, "search": "The learned potential PET-MAD began 18 scans and 40 guesses with the bonds half made, tried tops in 80 further arrangements of the spectators, and refined the lowest. DFT tried 3 of its lowest paths, and a lower one may exist. Moves between sites, of the spectators too, are taken to be faster than the step.", "known_errors": ["Against 15 barriers of small molecules on Ru, Rh, Ir and NiAl, derived from measurements (three are those of functionals that match molecular beams, one of them RPBE), the mean absolute error was 0.41 eV (46% of the mean size) in rev-vdW-DF2, 0.50 (55%) in r²SCAN+rVV10, 0.35 (39%) in optB88-vdW and 0.16 (18%) in RPBE. On average rev-vdW-DF2 put the 7 from the gas 0.56 eV (77%) too low, the 5 splittings on the surface 0.29 eV (31%) too low and the 3 recombinations 0.28 eV (22%) too high. In rev-vdW-DF2, 29 differences between them of over 0.2 eV (0.87 on average) were 58% off, and 86% had the right sign. So rev-vdW-DF2 missed our pass mark (0.2 eV and 25%, with differences under 50% off and 85% right in sign). RPBE met it. Trends between faces are barely tested. No measured case had a halogen, a precursor or a large ligand, or was on Mo or a silicide.", "In all 26 whole reactions that were checked against tabulated enthalpies (of metal halides, carbonyls and RuO₄), all four methods put the way from the gaseous precursor to the film too far uphill, by a mean 1.6 to 1.9 eV a molecule (47% to 57% of the mean size). Their spread doesn't show this error, and how it's shared among the steps is unknown.", "That check is of clean faces. Among spectators only two values were checked, water's binding among O on Ru and CO's barrier to burning among O on Rh (with 0.44 of a layer, against the measured 0.5), and the mean absolute error was 0.18 eV (20% of the mean size) in rev-vdW-DF2, 0.33 (37%) in r²SCAN+rVV10, 0.18 (21%) in optB88-vdW and 0.27 (30%) in RPBE. These are too few for a pass.", "A lower arrangement may exist. A fragment that is no step's reactant has seldom had such a start.", "Of 161 random states and tops on covered faces, a search twice as long from another seed found one lower by over 0.1 eV for 29 (18%), by 1.12 eV at most, and only a higher one for 25. It found one for 1 of the 2 that had none.", "In 14 random cases with no spin in the narrower cells, VASP's r²SCAN+rVV10 gave the saddles' heights over their two ends within 0.008 eV of this program's on average (1.0% of their mean size), and 0.04 eV at worst."], "outcome": "The top is a saddle that was converged on DFT's forces, with a negative curvature along its mode. DFT relaxations from its two sides gave the structures before and after it. Those could stop at 0.05 eV/Å, so either may be a shelf and no true minimum. The saddle's mode hardly changes the reacting Rh–C distance, so it's mainly another motion, such as a turn, a slide or an approach to the slab.", "top_above_the_reactants_eV": {"covered": {"rev-vdW-DF2": 0.39, "r²SCAN+rVV10": 0.41, "optB88-vdW": 0.41, "RPBE": 0.45, "range": "0.06 eV, 14% of their mean size (0.02 eV without RPBE)"}, "clean": {"rev-vdW-DF2": 0.29, "r²SCAN+rVV10": 0.31, "optB88-vdW": 0.27, "RPBE": 0.26}}, "top_above_the_free_molecule_eV": {"covered": {"rev-vdW-DF2": -3.05, "r²SCAN+rVV10": -3.54, "optB88-vdW": -3.02, "RPBE": -1.26, "range": "2.28 eV, 84% of their mean size (0.52 eV without RPBE)", "signs": "agree"}, "clean": {"rev-vdW-DF2": -3.29, "r²SCAN+rVV10": -3.82, "optB88-vdW": -3.26, "RPBE": -1.66}}, "rise_of_the_top_from_the_clean_face_eV": {"rev-vdW-DF2": 0.24, "r²SCAN+rVV10": 0.28, "optB88-vdW": 0.24, "RPBE": 0.4, "range": "0.16 eV, 55% of their mean size (0.04 eV without RPBE)", "signs": "agree"}, "entrance": "PET-MAD pressed the molecule through the layer onto the slab and lifted it off in several ways, and DFT relaxed only the highest point of the lowest one or two, with the height of its centre held and springs that keep its bonds from stretching far, which can raise it. A point whose layer then moved by over 0.8 Å is passed over, so the easiest way in may be lower. It lay 3.4 Å from the slab, and at -0.46 eV against the free molecule in rev-vdW-DF2. So no clear barrier over the gas was seen, but the potential may hide one further in.", "rates": {"about": "By transition-state theory, at kT/h over the highest in free energy of the top and the two sides, with no tunnelling, diffusion or count of equivalent paths. Where two fragments meet, a constant is per site, and is to be multiplied by both coverages. The adsorbate's atoms vibrate harmonically on a rigid slab, with imaginary modes and those under 50 cm⁻¹ raised to that, which understates the entropy of what is loosely bound. They leave out the layer's own vibrations and the entropy of its arrangements. The products apart have no energy here, so no rise to them is counted.", "°C": [200, 300, 400], "forward": {"rev-vdW-DF2_zero_point_change_to_the_top_eV": -0.03, "rev-vdW-DF2_prefactor_over_the_top_at_300_°C_per_s": "3.4e+12", "log10_rate_constant_per_s": {"rev-vdW-DF2": [8.6, 9.4, 9.9], "r²SCAN+rVV10": [8.4, 9.2, 9.7], "optB88-vdW": [8.4, 9.2, 9.7], "RPBE": [8.0, 8.8, 9.4], "range": [0.6, 0.6, 0.5], "range_without_RPBE": [0.2, 0.2, 0.2]}}, "from_the_gas": {"about": "Of an ideal gas that is trapped at every collision, and then either leaves or takes this step, on 15 sites a nm². It assumes a free way to where the path begins, which may be a ready hole in the layer, so the real chance may be orders of magnitude lower.", "collisions_per_site_and_s_at_10_Pa": [5800.0, 5300.0, 4900.0], "log10_chance_per_collision_if_the_way_in_is_free": {"rev-vdW-DF2": [0.0, 0.0, 0.0], "r²SCAN+rVV10": [0.0, 0.0, 0.0], "optB88-vdW": [0.0, 0.0, 0.0], "RPBE": [0.0, 0.0, 0.0], "range": [0.0, 0.0, 0.0], "range_without_RPBE": [0.0, 0.0, 0.0]}}}, "in_rev-vdW-DF2": {"apart": {"RhCl(CO)2*": "Rh to 3 Rh; C to 1 Rh (×2); Cl to 1 Rh"}, "along_the_path": {"before": {"eV_against_the_top_on_the_structures_mesh": 0.0, "parting_Rh1–C2_Å": 2.12, "bonded": "Rh to 3 Rh; C to 1 Rh (×2); Cl to 1 Rh"}, "top": {"eV_against_the_top_on_the_structures_mesh": 0.0, "parting_Rh1–C2_Å": 2.12, "bonded": "Rh to 3 Rh; C to 2 Rh; C to 1 Rh; Cl to 1 Rh"}, "after": {"eV_against_the_top_on_the_structures_mesh": -0.32, "parting_Rh1–C2_Å": 3.03, "bonded": "Rh to 3 Rh; C to 3 Rh; C to 1 Rh; Cl to 1 Rh"}}, "at_the_top": {"bonds_to_the_slab_Å": {"Rh1–Rh(s)": [2.55, 2.65, 2.7], "C2–Rh(s)": [1.99, 2.48], "C4–Rh(s)": [1.99], "Cl6–Rh(s)": [2.47]}, "own_bonds_Å": {"Rh1–C2": 2.12, "C2–O3": 1.2, "Rh1–C4": 1.97, "C4–O5": 1.19, "Rh1–Cl6": 2.41}, "bader_charge_e": -0.74, "bader_charges_e": {"Rh1": 0.34, "C2": 0.76, "O3": -1.08, "C4": 0.81, "O5": -1.1, "Cl6": -0.47}, "work_function_eV": {"the_layer_alone": 4.18, "with_it": 4.84}, "wavenumbers_cm-1": "21i 53 73 84 97 160 171 196 212 246 258 323 366 392 417 478 1688 1776", "to_the_nearest_spectators_Å": ["O5–N(l) 3.50", "Cl6–N(l) 3.78", "Rh1–N(l) 4.35"], "structure_Å": "Rh1 0.00 0.00 2.02; C2 -1.58 -1.39 1.74; O3 -1.68 -1.94 2.80; C4 -1.31 1.47 2.02; O5 -1.75 2.14 2.89; Cl6 2.10 -1.11 2.39; Rh(s) 1.33 1.02 -0.09; Rh(s) 0.01 -1.33 -0.16; Rh(s) -1.39 1.14 0.06; Rh(s) -2.62 -1.25 0.05; Rh(s) 2.65 -1.26 -0.01; N(l) -3.95 4.27 1.20; N(l) 5.30 -2.75 1.21; N(l) 1.36 4.05 1.21"}}, "run_times": ["a search for a fragment's layers with the learned potential PET-MAD (104 atoms): 1,187 s on 16 vCPUs (AMD EPYC).", "anneals by molecular dynamics, and relaxations with a learned potential, and not DFT (72 atoms): 93 s on one shared H100.", "relaxations with a learned potential, and not DFT (72 atoms): 1 s on one shared H100.", "rev-vdW-DF2 relaxation of a slab in our DFT code, 5 runs (72 atoms): 35 to 118 s each on 16 vCPUs (AMD EPYC, Intel Xeon).", "rev-vdW-DF2 single point on a slab in our DFT code, with a search for lower electronic states, 3 runs (72 to 78 atoms): 18 to 979 s each on 16 vCPUs (AMD EPYC, Intel Xeon).", "a search for a fragment's poses with the learned potential PET-MAD (70 atoms): 605 s on 16 vCPUs (AMD EPYC).", "a search for a step's saddles with the learned potential PET-MAD, 2 runs (70 to 78 atoms): 516 to 918 s each on 16 vCPUs (AMD EPYC, Intel Xeon).", "a search for a fragment's poses among spectators with the learned potential PET-MAD (78 atoms): 677 s on 16 vCPUs (Intel Xeon).", "rev-vdW-DF2 search for a saddle and its ends in our DFT code, with the learned potential PET-MAD choosing the steps (78 atoms): 549 s on 16 vCPUs (AMD EPYC).", "r²SCAN+rVV10 single point on a slab in our DFT code, with a search for lower electronic states, 2 runs (72 to 78 atoms): 89 to 487 s each on 16 vCPUs (AMD EPYC, Intel Xeon).", "optB88-vdW single point on a slab in our DFT code, with a search for lower electronic states, 2 runs (72 to 78 atoms): 37 to 72 s each on 16 vCPUs (AMD EPYC, Intel Xeon).", "RPBE single point on a slab in our DFT code, with a search for lower electronic states, 2 runs (72 to 78 atoms): 25 to 77 s each on 16 vCPUs (AMD EPYC, Intel Xeon).", "rev-vdW-DF2 force constants of an adsorbate by finite differences in our DFT code (78 atoms): 1,142 s on 16 vCPUs (Intel Xeon)."]}